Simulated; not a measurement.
{"formula": "BaVWO6", "space_group": "C2", "property": "orbital make-up of the electronic states", "method": {"name": "r²SCAN+U (U = 1 eV on V and 3 eV on W), with Löwdin's projections of the states", "program": "our DFT code", "known_error": "In our tests on eleven compounds of Cr to Ni, VASP's U, which acts on other orbitals than our DFT code's, gave the d states 1 to 9 points more of the valence edge, in one made the lowest empty state another band's, and moved the d states' centre up by up to 0.4 eV and the anion's p down by up to 0.6 in the five where those were compared, while another choice of orbitals often changes a share by 10 to 60% of itself."}, "notes": ["Our DFT code projects the states on free atoms' orbitals, made orthogonal by Löwdin's method, and our own script averages over energy, so counts and shares are approximate.", "A shell's centre is the mean energy of the middle 80% of its filled states, over all its element's atoms, and its marks are the means around their 10% and 90% points. Its count includes its share of the bonds, so a formally empty shell has one too.", "What a shell has below the lowest energy that is counted, as in the 2s bands of N, O and F, is left out, so its count can be short.", "Energies are from the valence-band top, and states are counted down to −12 eV, or −17 for Ba 5p. A shell may have gaps between its marks, so its centre is a mean and needn't be a level. Weight in a distant band can pull a mark far out, and the centre too.", "The U lowers the filled states of the shell that it acts on and raises the empty ones, so these figures depend on its size.", "The shares of the highest filled and the lowest empty state are means over any states that are degenerate with them. Those within 0.3 eV can differ, since a flatter band nearby can outweigh that state.", "The rest of the states lies in shells that aren't named, such as most elements' outer s, or in no orbital, as between the atoms. Most metals' empty p shells aren't projected on, so their neighbours' counts and shares take in part of that weight.", "The empty d shell of Ba is projected on for the shares, and not for the counts.", "The d shell of Ba is wide enough to take in part of the neighbours' states, so its weight in the filled states can be too high.", "These states are calculated without spin–orbit coupling, which would split Ba 5p and W 5d.", "The remaining notes are on the crystal's structure and ground state.", "r²SCAN+U can choose the wrong magnetic order, or give one to a crystal that really has none.", "A U can give moments to a compound with one d electron that really has none, as it does the metal SrVO₃, and VO₂, whose ions really pair."], "caution": "The crystal's structure or ground state is in some doubt; see the notes after the results.", "values": {"filled_shells": {"Ba 5p": {"electrons_per_atom": 5.9, "centre_eV": -11.49, "lower_mark_eV": -11.6, "upper_mark_eV": -10.6}, "V 3d": {"electrons_per_atom": 2.9, "centre_eV": -3.54, "lower_mark_eV": -6.0, "upper_mark_eV": -0.1}, "W 5d": {"electrons_per_atom": 2.9, "centre_eV": -5.59, "lower_mark_eV": -6.2, "upper_mark_eV": -3.5}, "O 2p": {"electrons_per_atom": 4.9, "centre_eV": -3.65, "lower_mark_eV": -5.9, "upper_mark_eV": -2.0}}, "shares_within_0.3_eV_of_the_valence_band_top_percent": {"V 3d": 69, "O 2p": 24, "W 5d": 4, "Ba 5d": 1, "the rest": 2}, "shares_within_0.3_eV_of_the_conduction_band_bottom_percent": {"V 3d": 74, "O 2p": 14, "W 5d": 9, "Ba 5d": 1, "the rest": 2}, "shares_of_the_highest_filled_state_percent": {"V 3d": 67, "O 2p": 28, "W 5d": 2, "the rest": 2}, "shares_of_the_lowest_empty_state_percent": {"V 3d": 73, "W 5d": 13, "O 2p": 12, "Ba 5d": 1, "the rest": 1}, "other_spins_edge_below_the_valence_band_top_eV": 1.47, "other_spins_edge_above_the_conduction_band_bottom_eV": 0.62, "top_and_bottom_have_opposite_spins": false}, "structure": {"cell": {"a": 5.1, "b": 9.128, "c": 5.693, "beta": 91.74}, "sites": [["Ba", "2a", 0, 0, 0], ["V", "2b", 0, 0.3397, 0.5], ["W", "2b", 0, 0.6646, 0.5], ["O", "4c", 0.1089, 0.5034, 0.3118], ["O", "4c", 0.2036, 0.8009, 0.3105], ["O", "4c", 0.2041, 0.1997, 0.302]], "relaxed_in": "r²SCAN+U (U = 1 eV on V and 3 eV on W)", "starting_structure": "a calculated one from the Alexandria database"}, "ground_state": {"method": "r²SCAN+U", "program": "our DFT code", "energy_above_hull_meV_per_atom": 48, "magnetic_order": "ferromagnetic", "kind_of_order_is_decided_in_this_method": false}, "notes_on_the_results": {"notes": ["The highest energy at which Ba 5p holds most of the states is −11.32 eV, and the next band begins 5.00 eV above that.", "The remaining notes are on the crystal's structure and ground state.", "The magnetic order is undecided, since the lowest states are too close to rank with confidence.", "The electrons with a U may settle in several states, and this is the lowest that a search found in this cell."]}, "run_times": {"this_property": ["Our DFT code, r²SCAN+U single point with density of states, 2 runs (9 atoms, 180 k-points, 1,690-point k-mesh for the density of states, spin-polarised): 55 to 80 s each on 16 vCPUs (AMD EPYC).", "Of these, the runs added for the analysis of the shells (methods run: r²SCAN+U) used 15 vCPU-minutes.", "Of these, the runs added for the analysis of the band edges (methods run: r²SCAN+U) used 21 vCPU-minutes.", "A calculation may also rest on runs that weren't added for it."]}}